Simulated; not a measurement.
{"formula": "Nd3Au3Bi4", "space_group": "I-43d", "property": "lattice thermal conductivity", "of": {"temperature_K": 300}, "method": {"name": "the phonons' Boltzmann equation with three-phonon, four-phonon and isotope scattering, and wave-like tunnelling between branches, on forces from r²SCAN+rVV10", "program": "Our DFT code, phono3py 4.13 and FourPhonon 1.3, with our own scripts for the force constants and the isotopes' scattering", "known_error": "In our test of r²SCAN near 300 K on 44 crystals that are bonded in three dimensions, it lay typically 13% above single crystals' measured values and 50% above polycrystals', and one in ten was off by a factor of 2. Our tests used an earlier version of our scripts."}, "notes": ["The crystal is taken as perfectly ordered, and any mixing of its elements on one kind of site, as in a solid solution, would usually lower the conductivity, and greatly if their masses differ widely.", "The conductivity is a mean over directions, for the perfect lattice as it is at 0 K, whether or not that survives to this temperature.", "The force constants were fitted to the forces in 50 randomly displaced supercells, with Born charges found by perturbation theory in our DFT code with r²SCAN.", "The strongest bonds set the cubic forces' share, which says little of a loosely held atom.", "The carriers' medians are weighted by the heat that each mode carries, and that of the free path needn't be the product of the other two. These medians follow whichever modes still carry the heat, so more scattering can raise them.", "Branches are counted from the lowest at each wavevector.", "The phonons' mesh has 343 wavevectors, and a listed mode's share of the heat is that of all its equivalent wavevectors together. The modes nearest Γ also stand for the longer waves that the mesh misses, so their shares, and those of the lowest frequencies, depend on the mesh.", "Tunnelling between branches is in the conductivity, and is left out of the shares of the heat and of the medians.", "The 4f levels of Nd, which scatter phonons and hold heat in a real crystal, are left out.", "Wavevectors q are in the reciprocal axes of the conventional cell.", "The vibrations are calculated without spin–orbit coupling, which can shift them with such heavy atoms.", "Our tests of these vibrations against measurement had no crystal with a partly filled 4f shell in the core.", "The remaining notes are on the crystal's structure and ground state.", "Nd is calculated as trivalent, with its 4f electrons held in the core, so their moment and levels are left out. Its PAW file is pslibrary's, regenerated with an added f projector that was set by agreement with VASP.", "The ground state leaves out spin–orbit coupling, which may narrow or close its gap.", "Without spin–orbit coupling, the gap in r²SCAN+rVV10 of a compound of Pb, Bi or Po can be far wider than the real one, as it is in PbTe and Bi₂Te₃."], "caution": "The crystal's structure or ground state is in some doubt; see the notes after the results.", "values": {"conductivity_W_per_m_K": 1.5, "isotopically_pure_conductivity_W_per_m_K": 1.5, "conductivity_in_100_nm_grains_W_per_m_K": 0.95, "frequency_below_which_heat_is_carried_in_100_nm_grains_cm-1": {"50%": 30, "90%": 80}, "percent_of_heat_by_the_lowest_three_branches_in_100_nm_grains": 75, "lattice_thermal_diffusivity_mm2_per_s": 0.98, "isochoric_heat_capacity_MJ_per_m3_K": 1.53, "heat_carriers": {"median_free_path_nm": null, "median_speed_km_per_s": 1.7, "median_lifetime_ps": null, "percent_of_heat_capacity_that_carries_half_the_heat": null}, "frequency_below_which_heat_is_carried_cm-1": {"50%": 22, "90%": 56}, "percent_of_heat_by_frequency_cm-1": {"0 to 20": 29, "20 to 30": 30, "30 to 40": 24, "40 to 50": 5, "50 to 60": 3, "60 to 70": 1, "70 to 80": 2, "80 to 90": 1, "over 90": 5}, "percent_of_heat_by_branch": {"1": 31, "2": 23, "3": 30, "4": 1, "5": 1, "6": 1, "7 to 60": 13}, "modes_that_carry_the_most_heat": [{"branch": 3, "at": "q = (1/7, 1/7, 0)", "equivalent_wavevectors": 12, "frequency_cm-1": 22, "speed_km_per_s": 3.3, "lifetime_ps": null, "percent_of_heat": null}, {"branch": 1, "at": "q = (1/7, 1/7, 0)", "equivalent_wavevectors": 12, "frequency_cm-1": 11, "speed_km_per_s": 1.7, "lifetime_ps": null, "percent_of_heat": null}, {"branch": 2, "at": "q = (1/7, 1/7, 0)", "equivalent_wavevectors": 12, "frequency_cm-1": 13, "speed_km_per_s": 1.9, "lifetime_ps": null, "percent_of_heat": null}, {"branch": 3, "at": "q = (2/7, 1/7, 1/7)", "equivalent_wavevectors": 24, "frequency_cm-1": 37, "speed_km_per_s": 2.9, "lifetime_ps": null, "percent_of_heat": null}, {"branch": 3, "at": "q = (2/7, 0, 0)", "equivalent_wavevectors": 6, "frequency_cm-1": 30, "speed_km_per_s": 3.1, "lifetime_ps": null, "percent_of_heat": null}, {"branch": 1, "at": "q = (2/7, 1/7, 1/7)", "equivalent_wavevectors": 24, "frequency_cm-1": 20, "speed_km_per_s": 1.6, "lifetime_ps": null, "percent_of_heat": null}, {"branch": 2, "at": "q = (2/7, 1/7, 1/7)", "equivalent_wavevectors": 24, "frequency_cm-1": 20, "speed_km_per_s": 1.6, "lifetime_ps": null, "percent_of_heat": null}, {"branch": 1, "at": "q = (3/7, 2/7, 1/7)", "equivalent_wavevectors": 48, "frequency_cm-1": 28, "speed_km_per_s": 1.4, "lifetime_ps": null, "percent_of_heat": null}], "heat_capacity_weighted_anharmonic_linewidth_percent_of_frequency": 1.5, "cubic_forces_at_classical_thermal_displacements_percent_of_harmonic": 20, "four_phonon_percent_of_heat_carrying_phonons_scattering": 4, "tunnelling_percent_of_conductivity": 10}, "structure": {"cell": {"a": 10.212}, "sites": [["Nd", "12a", 0.375, 0, 0.25], ["Au", "12b", 0.875, 0, 0.25], ["Bi", "16c", 0.0887, 0.0887, 0.0887]], "relaxed_in": "r²SCAN+rVV10", "starting_structure": "a calculated one from the Materials Project"}, "ground_state": {"method": "r²SCAN+rVV10", "program": "our DFT code", "energy_above_hull_meV_per_atom": 0, "magnetic_order_without_4f_moments": "none"}, "notes_on_the_results": {"notes": ["The isotopes' scattering is by Tamura's formula, with each atom's density of modes from our own sum over 16,666 wavevectors, in place of phono3py's widths. The Boltzmann equation's time includes two further solutions that were made as checks.", "The conductivity may not be converged, since the mesh of phonons has only 343 wavevectors.", "In a piezoelectric crystal single modes' lifetimes are sensitive to the dynamical quadrupoles, which are left out. So the listed modes have no lifetimes or shares of the heat, and only the speed is given for the carriers.", "The conductivity would be 4% higher without four-phonon scattering, and unchanged in the relaxation-time approximation.", "Our own correction for the longest sound waves, which phono3py's mesh samples poorly, gives 18% of the conductivity.", "The grains' walls are taken to scatter every phonon. The conductivity in grains includes 0.15 W/(m K) of tunnelling, which was calculated again with the walls' scattering added to the modes' widths.", "Tunnelling isn't calculated again for the mean values without four-phonon scattering and with one isotope of each element, but is held at 0.15 W/(m K).", "By the fitted force constants, the lowest optical mode at Γ is 45 cm⁻¹, with 59% of its kinetic energy on Au, 23% on Bi and 18% on Nd; and the lowest mode of the waves that double the cell, at N, is 35 cm⁻¹, moving the atoms mostly across the wavevector, with 40% of its kinetic energy on Au, 37% on Bi and 23% on Nd. Under 40 cm⁻¹ the fit can be off by tens of cm⁻¹, and can hide a weak instability. A mode can be low because its atoms are heavy, so these shares needn't show which atom is held most loosely.", "A separate calculation of its harmonic spectrum, by frozen waves, found no imaginary mode at its own wavevectors.", "The remaining notes are on the crystal's structure and ground state.", "A further run in VASP shows that spin–orbit coupling may open, close or invert a gap in the ground state."]}, "run_times": {"this_property": ["Drawing of randomly displaced supercells: 1 s on 4 vCPUs (AMD EPYC).", "Our DFT code, r²SCAN+rVV10 single point, 54 runs: from 18 s (60 atoms, 4 k-points) to 2.2 min (100 atoms, 12 k-points) on 16 vCPUs, summing to 36 min.", "Our DFT code, r²SCAN DFPT permittivity and Born charges with their ground state (20 atoms, 5×5×5 k-mesh, 10×10×10 k-mesh for the field's response in a reduced basis): 11 min on 16 vCPUs (AMD EPYC).", "phono3py and FourPhonon, phonon Boltzmann transport with three-phonon scattering and randomly sampled four-phonon processes, after a fit of force constants to given forces (20 atoms, 343 three-phonon q-points): 1.8 min on 16 vCPUs (AMD EPYC).", "Together these used 13 vCPU-hours."]}}